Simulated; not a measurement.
{"formula": "EuAg5", "space_group": "P6/mmm", "property": "Mössbauer parameters", "of": {"nucleus": "151Eu"}, "method": {"name": "r²SCAN", "program": "dft", "known_error": "In our tests its isomer shifts missed 26 measured ones by 1.3 mm/s on average, of a range of 14."}, "notes": ["The parameters are for atoms at rest. Velocities are for the γ ray of 21.54 keV. The coupling is eQVzz, for the ground level's tabulated quadrupole moment Q of +903 mb (Stone, IAEA, INDC(NDS)-0833, 2021).", "The isomer shift is against EuF₃, from the density at the nucleus by a straight line that is fitted to the measured shifts of 26 sites. It spreads the shifts of Eu(II) about half as widely again as they are measured. For Eu(III) it has held only in oxides and a fluoride. Beside Cl and Br, r²SCAN left that ion partly divalent, and its shift 4 mm/s too low. We haven't compared this nucleus's calculated couplings with measured ones.", "Spin–orbit coupling is left out, which can move the gradients at and beside Eu. In our tests it moved some heavy elements' by next to nothing, and Bi's in Bi₂Se₃ by over half.", "The gradients are those of the magnetic state, whose order, uneven filling of the orbitals or slight distortion can give a site a gradient or an asymmetry that the structure's symmetry forbids.", "In a metal, Eu that is really trivalent or of intermediate valence can come out too nearly divalent, with a shift that is several mm/s too low.", "The remaining notes are on the crystal's structure and ground state.", "r²SCAN puts Eu's filled 4f levels too high, which narrows the gap of a compound of divalent Eu or closes it, and its volume can be 5% too small.", "r²SCAN can choose the wrong magnetic order in a metal."], "values": {"sites": {"Eu": {"isomer_shift_mm_per_s": -9.6, "quadrupole_coupling_mm_per_s": 11.03, "Vzz_1e21_V_per_m2": 8.78, "asymmetry": 0, "Vzz_axis": "along c"}}}, "structure": {"cell": {"a": 5.635, "c": 4.629}, "sites": [["Eu", "1a", 0, 0, 0], ["Ag", "2c", "1/3", "2/3", 0], ["Ag", "3g", 0.5, 0, 0.5]], "relaxed_in": "r²SCAN", "starting_structure": "a measured one from the Crystallography Open Database"}, "ground_state": {"method": "r²SCAN", "program": "dft", "energy_above_hull_meV_per_atom": 0, "magnetic_order": "ferromagnetic"}, "notes_on_the_results": {"notes": ["No hyperfine field is given, since in our tests at Eu and Gd its contact part was 3 to 8 times the whole measured field."]}, "run_times": {"this_property": ["r²SCAN single point with electric field gradients, 2 runs (6 atoms, spin-polarised): 43 s (2,016 k-points) and 54 s (4,050 k-points) on 16 vCPUs (AMD EPYC)."]}}